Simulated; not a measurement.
{"series": "Guests put into the same voids of amorphous WSi₂, in which only the guest changes", "guest": "Li", "host": "amorphous WSi₂", "what": "One extra Li atom, put in turn into each cell's roomiest void and the roomiest that lies 4.5 Å or more from that, and the lowest way that was found out of the place in which it comes to rest. That can be the site of a host atom, which it has pushed away. These are single hops, often uphill or with neighbours moving too, and not a path across the film.", "method": "Plane-wave PAW DFT in our DFT code, in neutral cells at the host's own lattice, with a Gaussian smearing of 0.1 eV and no vibrational terms. r²SCAN relaxed the atoms to about 0.025 eV/Å, and ran climbing-image elastic bands to 0.06, at the one k-point (¼, ¼, ¼) and without the program's default test that a top has only one unstable direction. Its energies are single points with a search for lower electronic states, on a shifted 2×2×2 mesh, with a smooth cutoff centred on 510 eV, and are extrapolated to no smearing. PBEsol and RPBE have the same structures, scaled to the host's volume in that functional, with no relaxation or search of their own, so a very low barrier can come out negative. They start from r²SCAN's state, or for a foreign guest from V to Ni afresh, with a moment on it.", "search": "The learned potential PET-MAD-S 1.6 let the guest fall, up to six times, to any lower state that it found within 2 Å or behind a barrier under 0.3 eV. It then pulled it in up to 16 directions until it rested in a well 2 Å or more away, and relaxed up to six of those paths. r²SCAN ran up to four of the lowest. From r²SCAN's start, another learned potential then made bands to up to 32 points around the guest, and r²SCAN ran up to three of the lowest. Where r²SCAN met a lower start, both searches proposed again from there, for up to six rounds in all. r²SCAN's lowest band from the last start that moves the guest 1.8 Å or more is given, with any that ends in a well preferred. In 1 of the voids a like guest's result pointed to a much lower path or site, so its path, or its whole structure with this guest in its place, was tried too, with more rounds from any lower start. ", "definitions": "The solution energy is the cell's with the guest, less the host's and that of an atom of the guest's element. Where the host relaxed to a lower state once the guest was taken out, that state is the reference (host_settled_by_eV). The barrier is the path's top over its start, and the top over the element is the sum of those two. Any settling of the glass along the path counts in its top and end. An element's reference is its crystal, relaxed in each functional: body-centred cubic Li. A rate is (kT/h) exp(−barrier/kT), with that prefactor assumed, for a guest that is already at the start. It ignores the hop back, and so is no rate of diffusion. Neighbours lie within 0.45 Å of the sum of the two covalent radii. Charges and volumes are Bader's, and are null where the program warned of unstable basins at or beside the guest, and for Be, whose charges proved erratic. Moments are Hirshfeld's, and in a host that is otherwise no magnet a small one on the cell alone may be an artefact. atoms_near lists those within 3.6 Å of the guest, by their x, y and z from it in Å. band is at the one k-point, and gives each image's distance of the guest from its start in Å, and its energy in eV. Of the other bands, an unfinished one was usually stopped as too high, so its top is no saddle, and one to no well ends under 0.05 eV below its top. band's_warnings are the program's own codes. estimated_change_at_a_relaxed_volume_eV comes from the pressures and the bulk modulus, and isn't included in any value.", "lab_check": "This missed its check. It rests on three loose measurements of Cu's activation energy, with a mark of 25% on average. The last probably includes the energy of solution, and our mean top over the element is 58% under it. We found no value that we could use for amorphous Ta–N, Ta–Si–N, Ti–Si–N, W–N or a carbide. In 32 scored cases in metallic glasses the same barrier was on average 53% off, and too low in all. So these single hops' barriers and rates shouldn't be taken for those of long-range diffusion. No solution energy was checked.", "known_errors": "Sites differ, so in nitrides and carbides a case's mean solution energy has a standard error of about 0.24 eV (34% of its typical size), and its mean barrier one of 0.23 eV (18%). In other hosts those are 0.16 eV (26%) and 0.18 eV (16%). A missed path leaves a barrier too high, and a missed site leaves a solution energy too high and usually its barrier too low. A settling of the glass that no run exposed counts as binding, and leaves a solution energy too low. The later rounds of the search lowered the first round's top by over 0.1 eV in 161 of 791 voids. In 5% of hops the motion across the top is chiefly the host's, so the barrier of the guest's own step may differ. In 15 cases, a search twice as hard from another seed moved 90 solution energies by a mean of 0.24 eV (31% of their mean size): 22 down and 14 up by over 0.1 eV, and at worst by 2.0. It moved 88 barriers by a mean of 0.29 eV (22% of their mean size): 22 down and 24 up by over 0.1 eV, and at worst by 2.5. It moved those 15 cases' mean barriers by a mean of 0.16 eV (12% of their mean size). Going from the one k-point to the mesh moved 1309 barriers of voids and vacancies by a mean of 0.05 eV (5% of their mean size), and a 3×3×3 mesh then moved 16 voids' barriers by a mean of 0.02 eV (1% of their mean size). VASP's r²SCAN, on the same structures, differed from 23 barriers by a mean of 0.005 eV (0.5% of their mean size). The test of a top's order left 13 voids' barriers unchanged, 12 of them in metallic glasses. Three more, in trial cells of nitrides, gave no comparison, as the repeat found a lower start. No larger cell was tried.", "the_host": {"cells": "3 periodic cells with no surface, chosen from four or five for a low energy and no strong Bragg peak, though so small a cell can be partly ordered or demixed. Learned potentials quenched them from the melt (NEP89, under 1 GPa, at about 2 and 10 K/ps). The learned PET-MAD-S 1.6 annealed each briefly and kept whichever of 580 or more local disturbances, swaps of unlike atoms among them, lowered it, and r²SCAN relaxed it to about zero stress. Such a glass can still settle further, and a deposited film can be more porous, less pure or crystalline.", "atoms_in_a_cell": {"Si": 72, "W": 36}, "in_r²SCAN_without_spin": {"density_g_cm3": 9.02, "one_cell's_rough_bulk_modulus_GPa": 180, "states_at_the_Fermi_level_per_eV_and_atom": 0.32, "mean_Bader_charges_e": {"Si": -0.1, "W": 0.2}}}, "over_the_voids": {"top_over_the_element_eV": {"count": 6, "r²SCAN's_range": [0.15], "r²SCAN's_standard_error": 0.16, "methods'_agreement_beyond_0.05_eV": {"on_each_member's_sign": {"agree": 5, "disagree": 0, "too_close_to_tell": 1}, "on_each_pair's_order": {"agree": 14, "disagree": 0, "too_close_to_tell": 1}}}}, "voids": [{"cell": 1, "top_over_the_element_eV": {"PBEsol": 1.53, "RPBE": 1.32}, "in_r²SCAN": {"start's_distance_from_the_void_Å": 0.2, "at_the_start": {"neighbours": {"Si": {"count": 6, "shortest_Å": 2.45, "mean_Å": 2.58}, "W": {"count": 3, "shortest_Å": 2.95, "mean_Å": 3.01}}, "charge_e": 0.85, "volume_Å³": 3.1, "moment_μB": 0.0, "atoms_near": "Si -0.73 -0.60 -2.26; Si 1.15 2.17 -0.33; Si 1.69 -1.36 1.33; Si -1.92 -1.57 0.68; Si 0.00 1.59 2.16; Si -1.23 2.47 0.03; Si -0.73 -0.73 2.73; Si 0.83 -2.79 -0.49; W 2.42 0.95 1.40; Si 1.58 0.11 -2.50; W -2.40 0.87 1.62; W -0.29 1.90 -2.37; W 3.08 -1.14 -0.83"}, "host_atoms_displaced_over_1_Å_at_the_start": {"Si": 2}, "rise_in_the_cell's_pressure_on_insertion_GPa": 1.5, "estimated_change_at_a_relaxed_volume_eV": {"solution_energy": -0.06, "barrier": -0.07}, "at_the_top": {"neighbours": {"Si": {"count": 5, "shortest_Å": 2.3, "mean_Å": 2.46}, "W": {"count": 3, "shortest_Å": 2.94, "mean_Å": 3.04}}, "charge_e": 0.84, "volume_Å³": 3.1, "moment_μB": 0.0, "atoms_near": "Si -1.66 1.13 -1.12; Si 2.09 -0.41 1.03; Si -0.61 0.17 2.32; Si 1.31 -1.86 -0.95; Si -0.08 0.27 -2.74; W 0.46 -2.03 2.07; W -1.27 -1.79 -2.10; Si 0.35 2.50 1.77; Si -0.59 -3.08 -0.02; W -2.10 1.96 1.26; Si 1.45 3.05 -0.66; W 2.77 1.91 1.05; Si 2.02 1.19 -2.69"}, "moving_most_across_the_top": "the guest", "at_the_end": {"neighbours": {"Si": {"count": 4, "shortest_Å": 2.39, "mean_Å": 2.48}, "W": {"count": 5, "shortest_Å": 2.68, "mean_Å": 2.88}}, "charge_e": 0.83, "volume_Å³": 3.0, "moment_μB": 0.0}, "jump_Å": 2.35, "neighbours_left_behind": 7, "other_atoms_that_moved_over_1_Å": ["Si 2.4"], "band": [[0.0, 0.0], [0.1, 0.13], [0.2, 0.79], [0.4, 1.52], [1.1, 1.81], [1.8, 1.59], [2.4, 1.35], [2.4]], "band's_warnings": ["neb_end_point"], "other_bands'_tops_eV": ["2.11", "0.78 (to no well)", "0.78 (to no well)", "2.12 (unfinished)", "2.81 (unfinished)"], "proposed_paths_that_gave_no_band": 1, "moved_with_spin": false, "rise_in_the_cell's_pressure_from_start_to_top_GPa": 0.72}}, {"cell": 1, "top_over_the_element_eV": {"r²SCAN": 0.65, "PBEsol": 0.58, "RPBE": 0.59}, "host_settled_by_eV": {"r²SCAN": 0.22}, "in_r²SCAN": {"start's_distance_from_the_void_Å": 1.7, "at_the_start": {"neighbours": {"Si": {"count": 7, "shortest_Å": 2.37, "mean_Å": 2.52}, "W": {"count": 3, "shortest_Å": 2.88, "mean_Å": 2.95}}, "charge_e": 0.82, "volume_Å³": 2.9, "moment_μB": 0.0}, "host_atoms_displaced_over_1_Å_at_the_start": {"Si": 2}, "rise_in_the_cell's_pressure_on_insertion_GPa": 0.88, "estimated_change_at_a_relaxed_volume_eV": {"solution_energy": -0.06, "barrier": -0.05}, "at_the_top": {"neighbours": {"Si": {"count": 5, "shortest_Å": 2.2, "mean_Å": 2.43}, "W": {"count": 2, "shortest_Å": 2.41, "mean_Å": 2.77}}, "charge_e": 0.82, "volume_Å³": 2.8, "moment_μB": 0.0}, "moving_most_across_the_top": "the guest", "at_the_end": {"neighbours": {"Si": {"count": 6, "shortest_Å": 2.3, "mean_Å": 2.42}, "W": {"count": 4, "shortest_Å": 2.46, "mean_Å": 2.92}}, "charge_e": 0.81, "volume_Å³": 2.7, "moment_μB": 0.0}, "jump_Å": 2.28, "neighbours_left_behind": 6, "other_atoms_that_moved_over_1_Å": [], "band": [[0.0, 0.0], [0.0, 0.06], [0.0, 0.0], [0.4, 0.34], [1.4, 1.07], [2.2, 0.77], [2.3, 0.78]], "band's_warnings": ["neb_end_point"], "other_bands'_tops_eV": ["1.07", "1.80 (unfinished)", "1.80 (unfinished)", "1.89 (unfinished)", "1.25 (unfinished)"], "moved_with_spin": false, "rise_in_the_cell's_pressure_from_start_to_top_GPa": 0.47}}, {"cell": 2, "top_over_the_element_eV": {"r²SCAN": 0.65, "PBEsol": 0.61, "RPBE": 0.76}, "host_settled_by_eV": {"r²SCAN": 0.12}, "in_r²SCAN": {"start's_distance_from_the_void_Å": 0.1, "at_the_start": {"neighbours": {"Si": {"count": 6, "shortest_Å": 2.57, "mean_Å": 2.66}, "W": {"count": 4, "shortest_Å": 2.87, "mean_Å": 3.09}}, "charge_e": 0.86, "volume_Å³": 3.2, "moment_μB": 0.0, "atoms_near": "Si 0.97 1.78 -1.58; Si 0.88 1.58 1.85; Si 0.76 -0.70 -2.43; Si -0.23 -2.08 1.63; Si -2.33 -1.16 0.73; Si 2.41 -1.47 0.23; Si -1.82 1.92 1.09; W -1.12 0.14 2.64; Si 0.85 -2.72 -1.08; W -1.31 0.64 -2.70; Si -2.33 -1.30 -1.61; W 2.95 1.01 0.29; W 1.73 -0.96 2.61; W -1.09 3.14 -0.89"}, "host_atoms_displaced_over_1_Å_at_the_start": {}, "rise_in_the_cell's_pressure_on_insertion_GPa": 0.43, "estimated_change_at_a_relaxed_volume_eV": {"solution_energy": -0.02, "barrier": 0.01}, "at_the_top": {"neighbours": {"Si": {"count": 5, "shortest_Å": 2.27, "mean_Å": 2.4}, "W": {"count": 3, "shortest_Å": 3.12, "mean_Å": 3.18}}, "charge_e": 0.83, "volume_Å³": 3.0, "moment_μB": 0.0, "atoms_near": "Si -0.26 2.24 0.25; Si 0.97 -0.62 1.99; Si -0.16 -2.08 -1.06; Si -1.44 -0.06 -1.90; Si 2.26 -1.31 -0.79; Si -2.97 -0.07 -0.01; Si 2.02 0.74 -2.10; W -0.15 2.01 -2.38; W 0.11 1.65 2.72; W 1.17 -2.88 0.89; Si -1.37 -2.68 1.60; W 0.51 -0.96 -3.34; W -2.62 1.92 1.49"}, "moving_most_across_the_top": "the guest", "at_the_end": {"neighbours": {"Si": {"count": 6, "shortest_Å": 2.4, "mean_Å": 2.53}, "W": {"count": 4, "shortest_Å": 2.51, "mean_Å": 2.96}}, "charge_e": 0.83, "volume_Å³": 2.9, "moment_μB": 0.0}, "jump_Å": 3.17, "neighbours_left_behind": 7, "other_atoms_that_moved_over_1_Å": ["Si 1.9"], "band": [[0.0, 0.0], [0.2, 0.13], [0.5, 0.1], [0.6, 0.12], [0.7, 0.38], [0.8, 0.62], [1.5, 1.19], [2.0], [2.6, 1.04], [3.0, 0.94], [3.2, 0.81]], "other_bands'_tops_eV": ["1.63", "1.81 (unfinished)", "2.30 (unfinished)", "2.32 (unfinished)", "2.41 (unfinished)"], "moved_with_spin": false, "rise_in_the_cell's_pressure_from_start_to_top_GPa": -0.23}}, {"cell": 2, "top_over_the_element_eV": {"PBEsol": 0.18, "RPBE": 0.2}, "in_r²SCAN": {"start's_distance_from_the_void_Å": 0.1, "at_the_start": {"neighbours": {"Si": {"count": 7, "shortest_Å": 2.37, "mean_Å": 2.58}, "W": {"count": 3, "shortest_Å": 2.9, "mean_Å": 3.12}}, "charge_e": 0.85, "volume_Å³": 3.0, "moment_μB": 0.0, "atoms_near": "Si 0.44 0.54 -2.27; Si 0.74 -1.54 1.83; Si 0.61 2.45 0.49; Si -1.14 -2.32 -0.14; Si -2.32 0.96 -0.64; Si -0.63 0.29 2.53; Si 2.31 0.80 1.37; W -1.58 -0.90 -2.26; Si 0.66 -2.11 -1.99; Si 2.71 -1.22 -0.67; W 2.57 1.46 -1.20; W -0.49 2.79 -1.64; W -3.22 -1.06 0.47; W 1.25 -3.30 0.14"}, "host_atoms_displaced_over_1_Å_at_the_start": {}, "rise_in_the_cell's_pressure_on_insertion_GPa": 0.65, "estimated_change_at_a_relaxed_volume_eV": {"solution_energy": -0.02, "barrier": -0.01}, "at_the_top": {"neighbours": {"Si": {"count": 5, "shortest_Å": 2.48, "mean_Å": 2.55}, "W": {"count": 2, "shortest_Å": 2.98, "mean_Å": 3.14}}, "charge_e": null, "moment_μB": 0.0, "atoms_near": "Si -1.71 0.59 -1.70; Si -0.30 -0.92 2.30; Si 1.35 2.05 -0.53; Si 1.44 -1.93 0.79; Si -2.37 0.21 1.37; Si -0.37 -2.60 -1.19; W -2.55 -1.44 -0.56; Si -0.87 1.98 2.07; Si 2.95 0.41 0.33; Si -1.23 -2.80 1.23; W 1.53 2.21 1.92; Si 1.15 0.13 -3.13"}, "moving_most_across_the_top": "Si, 2.5 Å from the guest", "at_the_end": {"neighbours": {"Si": {"count": 6, "shortest_Å": 2.49, "mean_Å": 2.61}, "W": {"count": 2, "shortest_Å": 3.0, "mean_Å": 3.01}}, "charge_e": 0.85, "volume_Å³": 3.3, "moment_μB": 0.0}, "jump_Å": 1.8, "neighbours_left_behind": 6, "other_atoms_that_moved_over_1_Å": ["Si 1.8"], "band": [[0.0, 0.0], [0.2, 0.05], [0.5, 0.2], [0.8, 0.4], [1.0, 0.48], [1.3, 0.52], [1.6, 0.44], [1.7, 0.27], [1.8, 0.15]], "other_bands'_tops_eV": ["0.78 (unfinished)", "0.79 (unfinished)", "1.17 (unfinished)", "1.59 (unfinished)"], "moved_with_spin": false, "rise_in_the_cell's_pressure_from_start_to_top_GPa": 0.25}}, {"cell": 3, "doubts": ["Some of these results are doubtful; see the notes after them."], "in_r²SCAN": {"start's_distance_from_the_void_Å": 0.2, "at_the_start": {"neighbours": {"Si": {"count": 7, "shortest_Å": 2.32, "mean_Å": 2.52}, "W": {"count": 4, "shortest_Å": 2.73, "mean_Å": 2.93}}, "charge_e": 0.82, "volume_Å³": 2.7, "moment_μB": 0.0}, "host_atoms_displaced_over_1_Å_at_the_start": {}, "rise_in_the_cell's_pressure_on_insertion_GPa": 1.0, "estimated_change_at_a_relaxed_volume_eV": {"solution_energy": -0.03, "barrier": -0.05}, "at_the_top": {"neighbours": {"Si": {"count": 7, "shortest_Å": 2.33, "mean_Å": 2.52}, "W": {"count": 4, "shortest_Å": 2.75, "mean_Å": 2.97}}, "charge_e": 0.82, "volume_Å³": 2.7, "moment_μB": 0.0, "atoms_near": "Si 1.74 -1.18 -1.01; Si -1.94 1.03 -0.87; Si 1.55 1.87 0.04; Si -1.51 1.22 1.51; Si -1.00 -1.15 2.00; Si 0.68 1.46 -2.22; W -0.35 -2.72 -0.18; Si 1.38 -1.84 1.60; W 0.83 1.19 2.43; Si -2.17 -1.40 -1.34; W 0.02 -1.00 -2.80; W 3.27 -0.05 0.72"}, "moving_most_across_the_top": "Si, 5.4 Å from the guest", "at_the_end": {"neighbours": {"Si": {"count": 4, "shortest_Å": 2.29, "mean_Å": 2.36}, "W": {"count": 6, "shortest_Å": 2.65, "mean_Å": 2.85}}, "charge_e": 0.81, "volume_Å³": 2.7, "moment_μB": 0.0}, "jump_Å": 2.57, "neighbours_left_behind": 5, "other_atoms_that_moved_over_1_Å": ["Si 2.3", "Si 2.2", "W 1.3", "Si 1.0", "Si 1.0"], "band": [[0.0, 0.0], [0.1, 0.28], [0.1, 0.13], [0.1, 0.35], [0.1, 0.33], [0.1, 0.22], [0.1, 0.5], [0.1, -0.19], [0.4, 0.0], [1.7, 0.42], [2.6, 0.28]], "band's_warnings": ["neb_end_point"], "other_bands'_tops_eV": ["1.51", "1.51", "1.56", "1.73", "1.72 (unfinished)", "1.91 (unfinished)"], "moved_with_spin": false, "rise_in_the_cell's_pressure_from_start_to_top_GPa": 0.65}, "notes_on_the_results": {"doubts": ["The motion across the top is chiefly that of other atoms, so the barrier of the hopping atom's own step may differ."]}}, {"cell": 3, "top_over_the_element_eV": {"r²SCAN": 0.15, "PBEsol": 0.04, "RPBE": 0.08}, "in_r²SCAN": {"start's_distance_from_the_void_Å": 0.2, "at_the_start": {"neighbours": {"Si": {"count": 5, "shortest_Å": 2.31, "mean_Å": 2.5}, "W": {"count": 4, "shortest_Å": 2.68, "mean_Å": 2.74}}, "charge_e": 0.82, "volume_Å³": 2.8, "moment_μB": 0.0, "atoms_near": "Si -0.16 0.45 2.26; Si 0.87 0.14 -2.17; Si -2.23 -1.04 -0.21; Si 2.37 1.21 -0.13; W -0.26 -2.28 -1.38; W -1.00 1.85 -1.72; Si 1.28 -2.28 0.77; W 0.59 2.55 0.93; W -1.00 -1.99 1.71; Si -1.67 -0.56 -2.63; Si 2.25 0.93 2.26; Si -1.94 2.65 0.58; Si 1.25 2.94 -1.51; Si -2.75 -0.30 2.26; Si -3.35 0.98 -0.77"}, "host_atoms_displaced_over_1_Å_at_the_start": {}, "rise_in_the_cell's_pressure_on_insertion_GPa": 1.36, "estimated_change_at_a_relaxed_volume_eV": {"solution_energy": -0.05, "barrier": 0.01}, "at_the_top": {"neighbours": {"Si": {"count": 4, "shortest_Å": 2.59, "mean_Å": 2.72}, "W": {"count": 4, "shortest_Å": 2.84, "mean_Å": 2.92}}, "charge_e": 0.86, "volume_Å³": 3.3, "moment_μB": 0.0, "atoms_near": "Si 0.64 -1.05 -2.28; Si 0.77 2.56 -0.58; Si -0.59 -2.10 1.67; Si 2.79 -0.30 -0.15; W -2.54 -0.50 1.17; Si 1.30 -2.54 -0.27; W 1.82 1.01 -2.07; Si -1.63 1.83 1.63; W -1.85 -1.01 -2.06; W -0.11 0.11 2.95; Si -2.67 1.01 -0.77; Si -0.80 1.37 -2.53; Si 0.71 2.33 1.85; Si 2.32 0.13 2.23; Si -1.66 -2.83 -0.28"}, "moving_most_across_the_top": "Si, 2.7 Å from the guest", "at_the_end": {"neighbours": {"Si": {"count": 3, "shortest_Å": 2.56, "mean_Å": 2.72}, "W": {"count": 4, "shortest_Å": 2.84, "mean_Å": 2.94}}, "charge_e": 0.86, "volume_Å³": 3.4, "moment_μB": 0.0}, "jump_Å": 2.32, "neighbours_left_behind": 7, "other_atoms_that_moved_over_1_Å": ["Si 2.5", "Si 1.6", "Si 1.3"], "band": [[0.0, 0.0], [0.2, 0.12], [0.4, -0.05], [1.1, -0.01], [1.7, -0.02], [2.1, 0.45], [2.3, 0.38]], "band's_warnings": ["neb_end_point"], "other_bands'_tops_eV": ["1.37", "1.45", "1.01 (unfinished)", "1.68 (unfinished)", "1.53 (unfinished)"], "moved_with_spin": false, "rise_in_the_cell's_pressure_from_start_to_top_GPa": -0.08}}], "run_times": ["a search for paths on the learned potential PET-MAD-S 1.6 (109 atoms): 2,560 s on 16 vCPUs (AMD EPYC).", "r²SCAN relaxations and elastic bands in our DFT code, for a guest in a void, 16 runs (109 atoms): 31 to 117 s each on one H100.", "searches for saddles and their ends with a learned potential, and not DFT, 7 runs (109 atoms): 37 to 162 s each on one shared H100.", "a search for paths on the learned potential PET-MAD-S 1.6, 2 runs (109 atoms): 1,804 to 2,006 s each on 4 vCPUs (AMD EPYC, Intel Xeon).", "searches for lower electronic states, and single points in r²SCAN, PBEsol and RPBE, in our DFT code, 9 runs (108 to 109 atoms): 23 to 85 s each on one H100.", "r²SCAN relaxation of an element's crystal in our DFT code (1 atoms): 8 s on 8 vCPUs (AMD EPYC).", "PBEsol relaxation of an element's crystal in our DFT code (1 atoms): 7 s on 8 vCPUs (AMD EPYC).", "RPBE relaxation of an element's crystal in our DFT code (1 atoms): 6 s on 8 vCPUs (AMD EPYC).", "searches for lower electronic states, and single points in r²SCAN, PBEsol and RPBE, in our DFT code, 2 runs (108 atoms): 21 to 27 s each on one H200."]}